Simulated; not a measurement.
{"property": "how strain changes a point defect's energies", "host": "bcc Ta", "formula": "Ta", "defect": "Si on a site of Ta", "symbol": "Si_Ta", "method": "Plane-wave PAW DFT, in a supercell of 128 sites with 6×6×6 k-points, Methfessel–Paxton smearing of 0.2 eV and the defect's own symmetry, at 0 K and without vibrations, dispersion or spin–orbit coupling. It started on that site and was rattled and relaxed, and no other site was searched. PBEsol relaxed the atoms to 0.005 eV/Å without strain, and to 0.01 at each strain of the series. r²SCAN and RPBE each moved the atoms again, without strain. Each method has its own lattice and elastic constants, and its cutoff's middle is 390 eV in PBEsol, 450 eV in r²SCAN and 390 eV in RPBE. Each relaxed cell was searched for lower electronic states of that symmetry. A strained one starts from the unstrained structure and magnetic order, so another form may come lower under strain. Dipoles come from the stress less the perfect supercell's, averaged over the defect's own symmetry.", "known_error": "On about 4×4×4 k-points the main method (PBEsol, or RPBE in Fe, Co and Ni) missed 63 measured volumes of solutes and vacancies in elemental metals by just over 25% of their mean size on average, with every clear sign right, which narrowly fails a mark that was set beforehand. It was worst in iron and for both vacancies that were checked, whose contractions came out about twice the measured ones. No compound was checked. The series' departures from straight lines depend on the k-mesh, and are unsure.", "definitions": "Strain and stress are positive in tension. The conventional cell's a lies along x and its b in the plane of x and y, and tensors are listed as xx, yy, zz, yz, xz and xy. The elastic dipole is minus the formation energy's slope in the strain, with the atoms' chemical potentials fixed. The relaxation volume is that energy's slope in the pressure, where 1 Å³ is 6.24 meV/GPa. It's the crystal's change of volume at a fixed number of sites. An atom's listed neighbours are only its nearest, and may leave out bonds that are over about a tenth longer. Under biaxial strain the crystal is a film on the named plane with a free face, and under uniaxial stress a bar along the named direction with free sides, both by linear elasticity.", "notes": [], "host_crystal": {"space_group": "Im-3m", "a_b_c_Å": {"PBEsol": [3.281, 3.281, 3.281], "r²SCAN": [3.304, 3.304, 3.304], "RPBE": [3.339, 3.339, 3.339]}, "volume_per_atom_Å3": {"PBEsol": 17.65, "r²SCAN": 18.04, "RPBE": 18.61}, "bulk_modulus_GPa": {"PBEsol": 206, "r²SCAN": 201, "RPBE": 186}, "elastic_constants_in_PBEsol_GPa": {"C11": 286, "C12": 166, "C44": 77}}, "structure_in_PBEsol": {"point_group_within_0.04_Å": "m-3m", "in_words": "One Si has 8 Ta at 2.82 Å, and lies on a site of Ta, which in the perfect crystal has 8 neighbours at a mean 2.84 Å.", "nearest_atoms_Å": ["Si 0.00 0.00 0.00", "Ta 1.63 1.63 -1.63", "Ta -1.63 -1.63 1.63", "Ta -1.63 -1.63 -1.63", "Ta -1.63 1.63 -1.63", "Ta 1.63 1.63 1.63", "Ta 1.63 -1.63 -1.63", "Ta 1.63 -1.63 1.63", "Ta -1.63 1.63 1.63"]}, "Bader_charges_and_volumes_in_PBEsol": "Si -0.90 e and 18.1 Å³", "elastic_dipole_eV": {"PBEsol": [-5.8, -5.8, -5.8, 0.0, 0.0, 0.0], "r²SCAN": [-6.2, -6.2, -6.2, 0.0, 0.0, 0.0], "RPBE": [-5.8, -5.8, -5.8, 0.0, 0.0, 0.0]}, "relaxation_volume_Å3": {"PBEsol": -4.5, "r²SCAN": -5.0, "RPBE": -5.0}, "slopes_of_the_formation_energy": {"meV_per_%_of_biaxial_strain": {"(1 1 0)": {"PBEsol": 56, "r²SCAN": 60, "RPBE": 58}}, "meV_per_%_of_strain_under_uniaxial_stress": {"[1 0 0]": {"PBEsol": 15, "r²SCAN": 16, "RPBE": 14}}}, "agreement_of_the_methods": "Each of the defect's volumes and slopes has 3 methods. Of the 3 that aren't close to zero, they agree on every sign, and their range is a median 9% of the largest size.", "series_in_PBEsol": {"hydrostatic_pressure": {"volume_change_%": [-1.5, 0.0, 1.5], "pressure_GPa": [3.18, 0.0, -3.0], "defect": {"change_in_formation_energy_meV": [-90, 0, 85], "mean_distance_from_Si_to_its_8_nearest_Ta_Å": [2.808, 2.824, 2.841]}}, "biaxial_strain_on_(1 1 0)": {"strain_%": [-2.0, -1.0, 0.0, 1.0, 2.0], "stress_GPa": [-6.45, -3.11, 0.0, 2.81, 5.25], "volume_change_per_unit_strain": 0.96, "defect": {"change_in_formation_energy_meV": [-164, -69, 0, 44, 65], "mean_distance_from_Si_to_its_8_nearest_Ta_Å": [2.801, 2.813, 2.824, 2.834, 2.843]}}, "uniaxial_stress_along_[1 0 0]": {"strain_%": [-1.0, 0.0, 1.0], "stress_GPa": [-1.66, 0.0, 1.61], "volume_change_per_unit_strain": 0.26, "defect": {"change_in_formation_energy_meV": [-23, 0, 8], "mean_distance_from_Si_to_its_8_nearest_Ta_Å": [2.821, 2.824, 2.827]}}}, "run_times": ["PBEsol relaxation, in the DFT code (128 atoms): 93 s on 32 vCPUs (AMD EPYC).", "PBEsol relaxation and search for lower states of the perfect supercell, in the DFT code (128 atoms): 123 s on 32 vCPUs (AMD EPYC).", "PBEsol relaxation and search for lower states, in the DFT code (128 atoms): 588 s on 32 vCPUs (AMD EPYC).", "PBEsol relaxations and searches for lower states under strain of the perfect supercell, in the DFT code, 3 runs (128 atoms): 315 to 1,614 s each on 32 vCPUs (AMD EPYC).", "PBEsol relaxations and searches for lower states under strain, in the DFT code, 3 runs (128 atoms): 1,319 to 4,257 s each on 32 vCPUs (AMD EPYC).", "r²SCAN relaxation and search for lower states of the perfect supercell, in the DFT code (128 atoms): 304 s on 32 vCPUs (AMD EPYC).", "r²SCAN relaxation and search for lower states, in the DFT code (128 atoms): 921 s on 32 vCPUs (AMD EPYC).", "RPBE relaxation and search for lower states of the perfect supercell, in the DFT code (128 atoms): 116 s on 32 vCPUs (AMD EPYC).", "RPBE relaxation and search for lower states, in the DFT code (128 atoms): 708 s on 32 vCPUs (AMD EPYC)."]}